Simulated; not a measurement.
{"formula": "Ba2ZnF6", "space_group": "I4/mmm", "property": "effective masses", "method": {"name": "r²SCAN without spin–orbit coupling or phonons, as the bare bands' conductivity masses, averaged over each edge's carriers at 300 K", "program": "The DFT code and BoltzTraP2 26.3.1"}, "notes": ["A carrier's mass is the harmonic mean over directions.", "The distance to the next band is the least at one k-point, among the states within 0.1 eV of the edge.", "Values are capped at 50 mₑ. A heavier mass is only rough, and the interpolation's noise can make it far too light.", "Coordinates of k are in the reciprocal axes of the conventional cell.", "The remaining notes are on the crystal's structure and ground state.", "The gap of a halide in r²SCAN is typically 25 to 35% too narrow, by our tests."], "caution": "Some of these results are doubtful; see the notes after them.", "structure": {"cell": {"a": 4.123, "c": 15.961}, "sites": [["Ba", "4e", 0, 0, 0.3496], ["Zn", "2a", 0, 0, 0], ["F", "4c", 0, 0.5, 0], ["F", "4d", 0, 0.5, 0.25], ["F", "4e", 0, 0, 0.1212]], "relaxed_in": "r²SCAN", "starting_structure": "a calculated one from the Materials Project"}, "values": {"electron_mass_mₑ": 0.61, "electron_masses_by_direction_mₑ": {"in the ab plane": 0.57, "along c": 0.69}, "electron_density_of_states_mass_mₑ": 0.6, "effective_density_of_conduction_states_at_300_K_per_cm3": 1.2e+19, "conduction_bottom_at": "Γ", "distance_to_the_next_conduction_band_eV": 1.28, "hole_mass_mₑ": 4.7, "hole_masses_by_direction_mₑ": {"in the ab plane": 3.2, "along c": "over 50"}, "hole_density_of_states_mass_mₑ": 11, "effective_density_of_valence_states_at_300_K_per_cm3": 9.2e+20, "valence_top_at": "zone-boundary point k = (0.5, 0.5, 0)", "distance_to_the_next_valence_band_eV": 0.19}, "ground_state": {"method": "r²SCAN", "program": "dft", "energy_above_hull_meV_per_atom": 4, "magnetic_order": "none"}, "notes_on_the_results": {"notes": ["Holes, whose edge lies at the zone-boundary point k = (0.5, 0.5, 0): 3.16 mₑ in the ab plane and 3400 along c, with a harmonic mean of 4.74. Their density-of-states mass, with all bands and valleys, is 11.0 mₑ. At the edge's own wavevector, the next band lies 0.19 eV lower. Among the states within 0.1 eV of the edge, that vertical distance is no smaller."], "on_the_method": {"known_error": "We have no test on bands as narrow as its holes', whose masses depend strongly on the functional, and whose real carriers often hop as small polarons, while in our tests the electrons' masses of 12 semiconductors were 8% off HSE06's."}}, "run_times": {"this_property": ["r²SCAN single point with band energies, 2 runs (9 atoms, 64 k-points): 7 s (bands at 48 k-points) and 8 s (bands at 190 k-points) on 4 vCPUs.", "r²SCAN single point with band energies, 3 runs (9 atoms, 64 k-points): from 4 s (bands at 210 k-points) to 9 s (bands at 320 k-points) on 16 vCPUs (AMD EPYC), summing to 19 s.", "BoltzTraP2, band interpolation and Boltzmann transport (9 atoms, 3 bands, 408 irreducible k-points): 4 s on 4 vCPUs (Intel Xeon).", "Together these used 6.3 vCPU-minutes."]}}